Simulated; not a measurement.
{"formula": "FeInF5", "space_group": "Immm", "property": "effective masses", "method": {"name": "r²SCAN+U without spin–orbit coupling or phonons, as the bare bands' conductivity masses, averaged over each edge's carriers at 300 K", "program": "The DFT code and BoltzTraP2 26.3.1"}, "notes": ["A carrier's mass is the harmonic mean over directions.", "The distance to the next band is the least at one k-point, among the states within 0.1 eV of the edge.", "The masses are averaged over magnetic domains.", "Spin–orbit coupling on its heavy atoms can change the masses markedly.", "The moments are held in their order, which a real crystal may have lost at 300 K. Another order, even of nearly the same energy, can halve or double a heavy mass.", "Values are capped at 50 mₑ. A heavier mass is only rough, and the interpolation's noise can make it far too light.", "These masses can depend strongly on the U, and with the same U two codes differed by a quarter in one of our tests. Real carriers in such a crystal may hop as small polarons, which are left out.", "The remaining notes are on the crystal's structure and ground state.", "In our tests on five chlorides and bromides, the gap in r²SCAN with a U was up to 1.5 eV too narrow. We have tested no fluoride, whose gap may be several eV too narrow.", "r²SCAN+U can choose the wrong magnetic order, or give one to a crystal that really has none."], "caution": "Some of these results are doubtful; see the notes after them.", "structure": {"cell": {"a": 4.01, "b": 6.6, "c": 7.988}, "sites": [["Fe", "2a", 0, 0, 0], ["In", "2c", 0.5, 0.5, 0], ["F", "2d", 0.5, 0, 0.5], ["F", "4h", 0, 0.3127, 0.5], ["F", "4i", 0, 0, 0.2383]], "relaxed_in": "r²SCAN+U (U = 2.5 eV on Fe)", "starting_structure": "a calculated one from the Alexandria database"}, "values": {"electron_mass_mₑ": 0.52, "electron_masses_by_direction_mₑ": {"along a": 0.48, "along b": 0.51, "along c": 0.57}, "electron_density_of_states_mass_mₑ": 0.51, "effective_density_of_conduction_states_at_300_K_per_cm3": 9.2e+18, "distance_to_the_next_conduction_band_of_its_spin_eV": 1.35, "hole_mass_mₑ": "over 50", "hole_masses_by_direction_mₑ": {"along a": "over 50", "along b": "over 50", "along c": "over 50"}, "hole_density_of_states_mass_mₑ": 39, "effective_density_of_valence_states_at_300_K_per_cm3": 6.1e+21, "distance_to_the_next_valence_band_of_its_spin_eV": 1.48}, "ground_state": {"method": "r²SCAN+U", "program": "dft", "energy_above_hull_meV_per_atom": 88, "magnetic_order": "antiferromagnetic"}, "notes_on_the_results": {"notes": ["Holes: 340 mₑ along a, 1000 along b and 2600 along c, with a harmonic mean of 700. Their density-of-states mass, with all bands and valleys, is 39.1 mₑ. At the edge's own wavevector, the next band of its spin lies 1.52 eV lower. Among the states within 0.1 eV of the edge, that vertical distance falls to about 1.48 eV.", "The magnetic cell is twice as large as the crystal's primitive cell. That folds the bands, so the next band can be the same one, brought from another wavevector."], "on_the_method": {"known_error": "We have no test on magnets or on bands as narrow as its holes', whose masses depend strongly on the functional and the U, and whose real carriers often hop as small polarons."}}, "run_times": {"this_property": ["r²SCAN+U single point with band energies, 5 runs (14 atoms, 180 k-points, spin-polarised): from 14 s (bands at 78 k-points) to 39 s (bands at 320 k-points) on 16 vCPUs (AMD EPYC), summing to 1.9 min.", "BoltzTraP2, band interpolation and Boltzmann transport (14 atoms, 4 bands, 287 irreducible k-points): 4 s on 4 vCPUs (AMD EPYC).", "Together these used 31 vCPU-minutes."]}}